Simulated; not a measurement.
{"formula": "FeInO3", "space_group": "P6_3/mmc", "property": "magnetic ground state among collinear orders", "method": {"name": "r²SCAN+U (U = 2.5 eV on Fe)", "program": "dft", "known_error": "On oxides and halides with a U in our tests, it told rightly whether a magnet has a net moment or is an antiferromagnet in 158 of 184, missed measured ordered moments by 0.3 μB on average, and gave an order to 10 of 11 that really have none."}, "notes": ["The moments are spins alone, and a site's is that within a sphere whose radius is about 0.4 of its atom's shortest bond.", "A label such as O1 counts that element's sites, in the structure's order.", "In our tests on oxides, the gap in r²SCAN with a U missed measured ones by 0.5 eV on average, and was about as often too wide as too narrow."], "caution": "Some of these results are doubtful; see the notes after them.", "structure": {"cell": {"a": 3.342, "c": 12.221}, "sites": [["Fe", "2c", "1/3", "2/3", 0.25], ["In", "2a", 0, 0, 0], ["O", "2b", 0, 0, 0.25], ["O", "4f", "1/3", "2/3", 0.0856]], "relaxed_in": "r²SCAN+U (U = 2.5 eV on Fe)", "starting_structure": "a measured one from the Crystallography Open Database"}, "values": {"magnetic_order": "antiferromagnetic", "kind_of_order_is_decided_in_this_method": true, "net_moment_μB_per_formula_unit": 0.0, "site_moments_μB": {"Fe": [3.84, -3.84], "O1": [0.09, -0.09], "O2": [0.08, -0.08]}, "list_of_orders": [{"order": "the ground state's order (spins opposed in 2/3 of the Fe–Fe pairs at 3.36 Å, 1/3 at 5.82 Å and 2/3 at 6.40 Å)", "energy_meV_per_magnetic_atom": -182}, {"order": "spins opposed in 2/3 of the Fe–Fe pairs at 3.36 Å, 1/3 at 5.82 Å and 1/3 at 6.40 Å", "energy_meV_per_magnetic_atom": -181}, {"order": "spins opposed in 2/3 of the Fe–Fe pairs at 3.36 Å, 2/3 at 5.82 Å and 2/3 at 6.40 Å", "energy_meV_per_magnetic_atom": -180}, {"order": "spins opposed in 2/3 of the Fe–Fe pairs at 3.36 Å, 2/3 at 5.82 Å and half at 6.40 Å", "energy_meV_per_magnetic_atom": -179}, {"order": "parallel spins", "energy_meV_per_magnetic_atom": 0}]}, "ground_state": {"method": "r²SCAN+U", "program": "dft", "energy_above_hull_meV_per_atom": 12}, "notes_on_the_results": {"notes": ["By their coarse meshes of k-points, the list's energies can be several meV off.", "Spins are opposed in 2/3 of the Fe–Fe pairs at 3.34 Å.", "This is the lowest state found from nine collinear starts. The list's distances and energies, per Fe, are from rougher runs with fewer k-points, on the structure relaxed from parallel spins. With the two compared states relaxed and with the full k-points, this state lies 190 meV per Fe below parallel spins. The list leaves out further states, from −178 up.", "By our own fit to the orders' energies, the Fe–Fe pairs at 3.36 Å favour opposed spins, yet this order has 1/3 of them parallel. So a non-collinear order, which this search leaves out, is likely to be lower.", "In its magnetic order, a distortion shifts atoms by up to 0.02 Å, which is averaged out in the structure that is given. Before that averaging, Fe has 5 O (1 at 1.90, 2 at 1.94 and 2 at 2.01 Å)."]}}